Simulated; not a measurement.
{"formula": "Cu2NiSe3", "space_group": "Cc", "property": "band gap", "method": {"name": "HSE06, without phonons or spin–orbit coupling", "program": "dft", "known_error": "In our tests HSE06 left no gap in two magnets that are measured to have one of about 1 eV or more."}, "notes": ["The calculation keeps the crystal's symmetry, so it could miss a gap that needs orbitals or charges to order, or atoms to pair.", "The remaining notes are on the crystal's structure and ground state.", "Without a U, r²SCAN can turn an insulating sulfide or selenide with moments into a metal, as r²SCAN did GaV₄S₈ in our tests, though most such metals had no gap in HSE06 either.", "r²SCAN can give a metal moments that are too large, or that the real one lacks, and can choose the wrong order."], "caution": "The crystal's structure or ground state is in some doubt; see the notes after the results.", "values": {"band_gap_eV": 0.0}, "structure": {"cell": {"a": 6.603, "b": 11.523, "c": 6.614, "beta": 108.94}, "sites": [["Cu", "4a", 0, 0.0839, 0], ["Cu", "4a", 0.0016, 0.2506, 0.5018], ["Ni", "4a", -0.0014, 0.4164, 0.0032], ["Se", "4a", 0.1204, 0.4217, 0.3715], ["Se", "4a", 0.1229, 0.2547, 0.8799], ["Se", "4a", 0.1313, 0.0839, 0.3779]], "relaxed_in": "r²SCAN", "starting_structure": "a calculated one from the Alexandria database"}, "ground_state": {"method": "r²SCAN", "program": "dft", "energy_above_hull_meV_per_atom": 55, "band_gap_eV": 0.0, "magnetic_order": "antiferromagnetic"}, "notes_on_the_results": {"notes": ["The remaining notes are on the crystal's structure and ground state.", "In its magnetic order, a distortion strains the crystal by up to 0.2% and shifts atoms by up to 0.01 Å, which is averaged out in the structure that is given."]}, "run_times": {"this_property": ["HSE06 single point with band energies, 2 runs (24 atoms, 32 k-points, bands at 15 k-points, spin-polarised): 6.8 to 7.1 min each on 32 vCPUs (Intel Xeon).", "PBEsol+U single point, 6 runs (24 atoms, 9 k-points, spin-polarised): 30 to 57 s each on 4 vCPUs (Intel Xeon), summing to 5.0 min.", "PBEsol+U search for the lowest filling of the orbitals (24 atoms, 9 k-points, spin-polarised, light settings): 4.7 min on 4 vCPUs (Intel Xeon).", "Together these used 8.1 vCPU-hours."]}}